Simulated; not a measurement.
{"formula": "YScCS", "space_group": "P6_3mc", "property": "Bader charges", "method": {"name": "r²SCAN, with Bader's analysis of the density", "program": "our DFT code", "known_error": "In our tests on over 100 crystals, our DFT code's and VASP's mean charges of an element differed by 0.01 e in the median, and by about 0.3 e at most, in perchlorates, where our DFT code's match a calculation with all the electrons."}, "notes": ["A Bader charge is not an oxidation state: in a salt it's usually smaller, and in an alloy it also counts how the atoms share the space.", "Our own script averages the atoms' charges, and gives any maximum of the density on a bond between two like atoms of a non-metal or metalloid to those atoms."], "caution": "The crystal's structure or ground state is in some doubt; see the notes after the results.", "structure": {"cell": {"a": 3.584, "c": 12.419}, "sites": [["Y", "2b", "1/3", "2/3", 0], ["Sc", "2b", "1/3", "2/3", 0.2936], ["C", "2a", 0, 0, 0.3915], ["S", "2b", "1/3", "2/3", 0.6555]], "relaxed_in": "r²SCAN", "starting_structure": "a calculated one from the Open Quantum Materials Database"}, "values": {"mean_charges_e": {"Y": 1.85, "Sc": 1.79, "C": -2.22, "S": -1.42}, "mean_basin_volumes_Å3": {"Y": 13.9, "Sc": 10.2, "C": 19.6, "S": 25.4}}, "ground_state": {"method": "r²SCAN", "program": "our DFT code", "energy_above_hull_meV_per_atom": 52, "magnetic_order": "none"}, "notes_on_the_results": {"notes": ["The remaining notes are on the crystal's structure and ground state.", "In r²SCAN, a gap as narrow as this crystal's is often half the real one, or less."]}, "run_times": {"this_property": ["Our DFT code, r²SCAN single point with Bader charges (8 atoms, 363 k-points): 14 s on 4 vCPUs (Intel Xeon)."]}}